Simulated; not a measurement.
{"series": "Hf(Cp)* → Hf(cyclo[CCHCHCHCH])* + H* (Cp is cyclopentadienyl, C5H5), on the clean faces of conductors", "what_changes": "the face", "about": "These values are gathered from the members' own records, and the series may have further members that aren't given here. A pair of members is compared in the methods that have both. The methods disagree on it if two put it in opposite orders, each by more than any stated margin, and it's otherwise too close to tell if one is within that margin. Signs are counted likewise. A percentage is null where the mean size is within the margin. Agreement between methods doesn't show that they're right.", "quantities": [{"quantity": "the reaction's energy, in eV", "methods_and_checks": ["Plane-wave PAW DFT. rev-vdW-DF2 made the structures and vibrations, from starts that learned potentials proposed, and r²SCAN+rVV10, optB88-vdW and RPBE are single points on those structures. optB88-vdW is close kin to rev-vdW-DF2, so their agreement shows little, and RPBE has no dispersion, so it binds large fragments too weakly. A star marks what is adsorbed. Each fragment is alone in its cell on a clean face, where a film that grows is crowded and rough. Energies are electronic, with no zero-point energy unless they say so. Against 9 binding energies of H, O and small molecules on Ru, Rh and Ir, derived from measurements, the mean absolute error was 0.33 eV (29% of the mean size) in rev-vdW-DF2, 0.49 (43%) in r²SCAN+rVV10, 0.33 (29%) in optB88-vdW and 0.29 (25%) in RPBE. In rev-vdW-DF2, all of them were too strong. RPBE's error is mostly that of NH₃ and two alkanes, which it binds too weakly or not at all. In rev-vdW-DF2, 7 differences between them of over 0.2 eV (0.61 on average) were 25% off, and 100% had the right sign. So rev-vdW-DF2 missed our pass mark (0.2 eV and 25%, with differences under 50% off and 85% right in sign). Trends between faces are barely tested. No measured case had a halogen, a precursor or a large ligand, or was on Mo or a compound. In all 26 whole reactions that were checked against tabulated enthalpies (of metal halides, carbonyls and RuO₄), all four methods put the way from the gaseous precursor to the film too far uphill, by a mean 1.6 to 1.9 eV a molecule (47% to 57% of the mean size). Their spread doesn't show this error, and how it's shared among the steps is unknown."], "members": [{"member": "HfN(100)", "rev-vdW-DF2": -0.05, "r²SCAN+rVV10": -0.31, "optB88-vdW": -0.17, "RPBE": 0.17}, {"member": "HfSi(210)", "rev-vdW-DF2": 0.33, "r²SCAN+rVV10": 0.35, "optB88-vdW": 0.44, "RPBE": 0.77}], "agreement": {"margin": 0.05, "all methods but RPBE": {"on_each_member's_sign": {"agree": 1, "disagree": 0, "too_close_to_tell": 1}, "on_each_pair's_order": {"agree": 1, "disagree": 0}}, "all methods": {"on_each_member's_sign": {"agree": 1, "disagree": 1}, "on_each_pair's_order": {"agree": 1, "disagree": 0}}, "r²SCAN+rVV10 against rev-vdW-DF2": {"on_each_member's_sign": {"agree": 1, "disagree": 0, "too_close_to_tell": 1}, "on_each_pair's_order": {"agree": 1, "disagree": 0}, "mean_difference": -0.12, "mean_absolute_difference_as_percent_of_the_mean_size": 73.7, "mean_absolute_difference_in_changes_between_members_as_percent_of_their_mean_size": 73.7}, "optB88-vdW against rev-vdW-DF2": {"on_each_member's_sign": {"agree": 1, "disagree": 0, "too_close_to_tell": 1}, "on_each_pair's_order": {"agree": 1, "disagree": 0}, "mean_difference": -0.005, "mean_absolute_difference_as_percent_of_the_mean_size": 60.5, "mean_absolute_difference_in_changes_between_members_as_percent_of_their_mean_size": 60.5}, "RPBE against rev-vdW-DF2": {"on_each_member's_sign": {"agree": 1, "disagree": 0, "too_close_to_tell": 1}, "on_each_pair's_order": {"agree": 1, "disagree": 0}, "mean_difference": 0.33, "mean_absolute_difference_as_percent_of_the_mean_size": 173.7, "mean_absolute_difference_in_changes_between_members_as_percent_of_their_mean_size": 57.9}}}, {"quantity": "the barrier, as the rise from the reactants to the highest of them, the top and the products, in eV", "methods_and_checks": ["Plane-wave PAW DFT. rev-vdW-DF2 made the structures and vibrations, from starts that learned potentials proposed, and r²SCAN+rVV10, optB88-vdW and RPBE are single points on those structures. optB88-vdW is close kin to rev-vdW-DF2, so their agreement shows little, and RPBE has no dispersion, so it binds large fragments too weakly. A star marks what is adsorbed. Each fragment is alone in its cell on a clean face, where a film that grows is crowded and rough. Energies are electronic, with no zero-point energy unless they say so. Against 15 barriers of small molecules on Ru, Rh, Ir and NiAl, derived from measurements (three are those of functionals that match molecular beams, one of them RPBE), the mean absolute error was 0.41 eV (46% of the mean size) in rev-vdW-DF2, 0.50 (55%) in r²SCAN+rVV10, 0.35 (39%) in optB88-vdW and 0.16 (18%) in RPBE. On average rev-vdW-DF2 put the 7 from the gas 0.56 eV (77%) too low, the 5 splittings on the surface 0.29 eV (31%) too low and the 3 recombinations 0.28 eV (22%) too high. In rev-vdW-DF2, 29 differences between them of over 0.2 eV (0.87 on average) were 58% off, and 86% had the right sign. So rev-vdW-DF2 missed our pass mark (0.2 eV and 25%, with differences under 50% off and 85% right in sign). RPBE met it. Trends between faces are barely tested. No measured case had a halogen, a precursor or a large ligand, or was on Mo or a silicide. In all 26 whole reactions that were checked against tabulated enthalpies (of metal halides, carbonyls and RuO₄), all four methods put the way from the gaseous precursor to the film too far uphill, by a mean 1.6 to 1.9 eV a molecule (47% to 57% of the mean size). Their spread doesn't show this error, and how it's shared among the steps is unknown."], "members": [{"member": "HfN(100)", "rev-vdW-DF2": 1.2, "r²SCAN+rVV10": 1.16, "optB88-vdW": 1.21, "RPBE": 1.58}, {"member": "HfSi(210)", "rev-vdW-DF2": 0.95, "r²SCAN+rVV10": 1.0, "optB88-vdW": 1.0, "RPBE": 1.07}], "agreement": {"margin": 0.05, "all methods but RPBE": {"on_each_member's_sign": {"agree": 2, "disagree": 0}, "on_each_pair's_order": {"agree": 1, "disagree": 0}}, "all methods": {"on_each_member's_sign": {"agree": 2, "disagree": 0}, "on_each_pair's_order": {"agree": 1, "disagree": 0}}, "r²SCAN+rVV10 against rev-vdW-DF2": {"on_each_member's_sign": {"agree": 2, "disagree": 0}, "on_each_pair's_order": {"agree": 1, "disagree": 0}, "mean_difference": 0.005, "mean_absolute_difference_as_percent_of_the_mean_size": 4.2, "mean_absolute_difference_in_changes_between_members_as_percent_of_their_mean_size": 36.0}, "optB88-vdW against rev-vdW-DF2": {"on_each_member's_sign": {"agree": 2, "disagree": 0}, "on_each_pair's_order": {"agree": 1, "disagree": 0}, "mean_difference": 0.03, "mean_absolute_difference_as_percent_of_the_mean_size": 2.8, "mean_absolute_difference_in_changes_between_members_as_percent_of_their_mean_size": 16.0}, "RPBE against rev-vdW-DF2": {"on_each_member's_sign": {"agree": 2, "disagree": 0}, "on_each_pair's_order": {"agree": 1, "disagree": 0}, "mean_difference": 0.25, "mean_absolute_difference_as_percent_of_the_mean_size": 23.3, "mean_absolute_difference_in_changes_between_members_as_percent_of_their_mean_size": 104.0}}}]}